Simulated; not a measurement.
{"formula": "La3Mg2Ni4", "space_group": "C2/m", "property": "relaxed structure and formation energy", "method": {"name": "r²SCAN", "program": "dft", "known_error": "On alloys and other crystals with few anions or none in our tests, it missed measured formation enthalpies by 0.05 eV per atom and volumes by 1.5% on average. Its competing phases and elements may have used any of our builds. Put on one zero, their energies agreed within 0.13 meV per atom in nine of ten, but about one magnetic run in fifty ended in another state."}, "notes": ["DFT took every step of the relaxation. No distortion of lower symmetry was looked for, except any that an order of spins or orbitals brings, so the crystal may be unstable against one.", "The hull is built from a list of measured and predicted phases of these elements, in the same method. Most of those were relaxed by a learned potential and then loosely by DFT, which in a few left the potential's cell as it was.", "In our tests the cohesive energies of 22 transition metals missed by 0.4 eV per atom on average, and a compound carries its elements' errors in proportion.", "The states at the Fermi level are averaged over about 0.1 eV.", "A label such as La1 counts that element's sites, in the structure's order.", "The formation energy is relative to double hcp La, hcp Mg and ferromagnetic fcc Ni.", "Our list of phases has no other structure of this formula, so none was compared."], "structure": {"cell": {"a": 10.209, "b": 4.101, "c": 9.189, "beta": 96.1}, "sites": [["La", "2a", 0, 0, 0], ["La", "4i", 0.3736, 0, 0.6208], ["Mg", "4i", 0.3243, 0, 0.2136], ["Ni", "4i", 0.0761, 0, 0.6145], ["Ni", "4i", 0.2823, 0, 0.9314]], "relaxed_in": "r²SCAN", "before_relaxation": {"source": "a calculated one from the Alexandria database", "space_group": "C2/m", "cell": {"a": 10.219, "b": 4.164, "c": 9.092, "beta": 95.81}, "sites": [["La", "2a", 0, 0, 0], ["La", "4i", 0.3726, 0, 0.6205], ["Mg", "4i", 0.3246, 0, 0.2142], ["Ni", "4i", 0.0773, 0, 0.6172], ["Ni", "4i", 0.2826, 0, 0.9271]]}}, "values": {"formation_energy_eV_per_atom": -0.194, "energy_above_hull_meV_per_atom": 52, "cohesive_energy_eV_per_atom": 3.95, "band_gap_eV": 0.0, "states_at_fermi_level_per_eV_per_atom": 0.53, "unenhanced_sommerfeld_coefficient_mJ_per_K2_per_mol_of_atoms": 1.26, "density_g_per_cm3": 6.08, "volume_Å3_per_atom": 21.25, "magnetic_order": "none", "dimensions_of_bonding": 3, "is_polar": false, "nearest_neighbours_Å": {"Ni–Ni": 2.48, "Mg–Ni": 2.58, "La–Ni": 2.92}, "neighbours": {"La1": "8 Ni (2 at 3.01, 4 at 3.04 and 2 at 3.71 Å) and 6 Mg (4 at 3.47 and 2 at 3.66 Å)", "La2": "6 Ni at 2.92 to 3.09 Å, 4 Mg (1 at 3.29, 2 at 3.35 and 1 at 3.72 Å) and 3 La (1 at 3.58 and 2 at 3.78 Å)", "Mg": "5 Ni (1 at 2.58, 2 at 2.62 and 2 at 2.72 Å) and 5 La (1 at 3.29, 2 at 3.35 and 2 at 3.47 Å)", "Ni1": "1 Ni at 2.48 Å, 2 Mg at 2.72 Å and 6 La (5 at 2.92 to 3.06 and 1 at 3.71 Å) [1 more Ni at 3.41 Å]", "Ni2": "2 Ni at 2.53 Å, 3 Mg (1 at 2.58 and 2 at 2.62 Å) and 4 La (1 at 3.01, 2 at 3.04 and 1 at 3.09 Å)"}, "lowest_mixture_of_other_formulas": [{"formula": "La2MgNi2", "space_group": "P4/mbm", "share_of_atoms": 0.453, "formation_energy_eV_per_atom": -0.248, "structure_is_from": "the Materials Project"}, {"formula": "La7Ni16", "space_group": "I-42m", "share_of_atoms": 0.284, "formation_energy_eV_per_atom": -0.278, "structure_is_from": "the Materials Project"}, {"formula": "LaMg2Ni", "space_group": "Cmcm", "share_of_atoms": 0.263, "formation_energy_eV_per_atom": -0.208, "structure_is_from": "the Materials Project"}], "energy_above_that_mixture_meV_per_atom": 52}, "notes_on_the_results": {"notes": ["The relaxed crystal is itself among the listed phases, one from Alexandria.", "No lower state came from starting with parallel or opposed spins."]}, "run_times": {"relaxation_and_ground_state": ["The learned potential PET-OMat, first guess at the structure, which DFT may not use (9 atoms): 10 s on 4 vCPUs (AMD EPYC).", "r²SCAN single point, 5 runs (9 atoms): from 14 s (180 k-points, light settings) to 23 s (60 k-points, spin-polarised) on 4 vCPUs (AMD EPYC), summing to 91 s.", "r²SCAN single point, 18 runs: from 10 s (9 atoms, 180 k-points, spin-polarised, light settings) to 17 s (18 atoms, 96 k-points, spin-polarised, light settings) on 16 vCPUs (AMD EPYC), summing to 3.8 min.", "r²SCAN relaxation, 3 runs (9 atoms): from 12 s (96 k-points, 4 steps) to 18 s (225 k-points, 8 steps) on 16 vCPUs (AMD EPYC), summing to 43 s.", "r²SCAN single point with band energies (9 atoms, 240 k-points, bands at 347 k-points): 17 s on 16 vCPUs (AMD EPYC).", "Together these used 83 vCPU-minutes."]}}